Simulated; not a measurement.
{"formula": "WN", "space_group": "P-6m2", "property": "optical response and colour of a metal", "method": {"name": "r²SCAN", "program": "dft", "known_error": "In our tests on 21 metals, its reflectance near 633 nm missed the measured one by 4 percentage points in the median, but by 19 to 28 in copper, TiN and AuAl₂, and in an earlier test by 38 in VN."}, "notes": ["The spectrum is that of independent particles, without local fields or spin–orbit coupling. The free electrons' damping isn't calculated, but taken as 0.1 eV. The transitions between bands are smeared by 0.1 eV, and their lifetimes, which would smooth peaks and dips, are left out.", "A reflectance is a flat surface's at normal incidence, and the colour is that of its mirror reflection in daylight. They and ε are means over polarisations. The film is free-standing and has that mean ε, and the sunlight is AM1.5G. The sphere is far smaller than the wavelength, and a value for a range is a mean over photon energy.", "The lowest plasmon is taken as the first energy at which ε₁ rises through zero with an ε₂ under 2, or under 5 if that zero is sharp. The strongest peak of energy loss can lie far higher. Over 8 eV ε₁ often grazes zero, so the plasmon can be many eV wide, and another zero could have counted. Its energy hasn't been tested against measurement.", "The remaining notes are on the crystal's structure and ground state.", "A real form can lie above another if it is made at high pressure or temperature. DFT can also misrank two forms, as r²SCAN puts rutile above anatase, and hcp Co above bcc."], "structure": {"cell": {"a": 2.852, "c": 2.891}, "sites": [["W", "1a", 0, 0, 0], ["N", "1d", "1/3", "2/3", 0.5]], "relaxed_in": "r²SCAN", "starting_structure": "a calculated one from the Materials Project"}, "values": {"unscreened_plasma_energy_of_free_electrons_eV": 8.49, "least_unscreened_plasma_energy_over_polarisations_eV": 8.37, "polarisation_of_plasmon_and_onset": "none, as they are those of the mean ε", "lowest_plasmon_eV": 15.24, "interband_onset_eV": null, "reflectance_percent": {"450 nm": 37, "550 nm": 58, "633 nm": 83, "650 nm": 85}, "permittivity_at_633_nm": {"ε1": -13, "ε2": 4.6}, "interband_ε2": {"0.5 eV": 48, "0.75 eV": 47, "1 eV": 34, "1.25 eV": 18, "1.5 eV": 9.8, "2 eV": 3.6, "3 eV": 6.2, "5 eV": 9.6}, "plasmonic_quality_−ε1/ε2_at_633_nm": 2.8, "colour_CIELAB": {"L*": 83, "a*": 7, "b*": 25, "C*": 26}, "sunlight_absorbed_by_an_opaque_piece_percent": 25, "daylight_through_a_10_nm_film_percent": 53, "width_of_hyperbolic_range_eV": 0.0, "absorption_of_a_small_sphere_in_water_um2_per_um3": {"400 to 700 nm": 30, "700 to 1350 nm": 1.6}, "mean_interband_ε2_from_800_to_2500_nm": 31}, "ground_state": {"method": "r²SCAN", "program": "dft", "energy_above_hull_meV_per_atom": 326, "magnetic_order": "none"}, "notes_on_the_results": {"notes": ["The free electrons' plasma energy is 8.49 eV (8.4 across c and 8.7 along c). The mean ε₁ first rises through zero at 2.69 eV, but with an ε₂ of 6.2 that is too damped to count as a plasmon. The lowest zero that is sharp, or has little loss, is the plasmon at 15.24 eV. By axis, the lowest plasmons are: none under 8 eV (a zero at 2.59 eV is too damped) across c and 2.91 eV along c.", "Up to 8 eV, the mean ε₂ of the transitions between bands has local peaks of 47 at 0.6 eV, 16 at 4.3 eV, 14 at 5.6 eV and 10 at 6.6 eV. It is already over 1 at 0.3 eV, the lowest energy that is looked at, so no onset is given. A clear window, in which it stays under 1 just above the plasmon, is looked for only where the plasmon lies under 5 eV.", "At 633 nm, by axis, ε is −10 + 5.0i across c and −18 + 3.8i along c. Depending on the polarisation, it reflects 79% across c and 91% along c, a contrast of 12 points.", "Between 0.5 and 5 eV, a small sphere of it in water absorbs with its most prominent peak at 2.60 eV, where its cross-section for each volume is 52 μm² per μm³ and ε is −3.7 + 3.0i for the polarisation that absorbs most. The sphere's plasmon needs ε₁ near −3.5 and a small ε₂.", "From 6.49 eV to 7.03 eV, ε₁ is negative for one polarisation and positive for another, and that is the widest of several such stretches. But to count as hyperbolic it has to be larger in size than ε₂ in both, and no such range is 0.05 eV wide. Within that stretch it comes nearest at 6.76 eV, where ε is 2.1 + 9.4i across c and −1.5 + 8.9i along c.", "The remaining notes are on the crystal's structure and ground state.", "The crystal lies 326 meV per atom above another structure of this formula, one from OQMD in space group Pm-3m."]}, "run_times": {"this_property": ["r²SCAN single point with independent-particle optics (2 atoms, 15×15×15 k-mesh, 13 empty bands): 4.5 min on 4 vCPUs (AMD EPYC)."]}}